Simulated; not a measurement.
{"formula": "K2TcCl6", "space_group": "Fm-3m", "property": "magnetocrystalline anisotropy and orbital moments", "method": {"name": "r²SCAN with spin–orbit coupling, in the projected form, by second variation", "program": "dft", "known_error": "On insulators with first-row d³ or high-spin d⁵ ions in our tests, it missed the measured anisotropy by up to 0.35 meV per magnetic atom. On eight of those in the DFT code, second variation missed by up to 0.13 meV, which was half of that crystal's measured value, and gave the wrong sign for one with a tiny anisotropy. r²SCAN has no unique form for spins that can tilt. On 60 random magnets with small cells, in the DFT code but with older PAW data and coarser k-meshes, the spin–orbit part in its multicollinear form, which we trust less, differed from the projected form's by a median of 21%, and had the other sign for 6. In the projected form, second variation came within 10% of self-consistent runs for 56 of the 58 of those that had both."}, "notes": ["With 4d and 5d ions we have set three insulators against measurements, whose sizes are uncertain by a factor of two or three. For SrRu₂O₆ and NaOsO₃ r²SCAN gave the measured easy axis, but a smaller size, by up to about five times, or fifteen with canting left out. For (NH₄)₂ReF₆, with rubidium standing in for its ammonium, it gave about twice the size that a powder's susceptibility suggests, and the other sign.", "The anisotropy is for 0 K, and includes the dipolar energy. We haven't tested the orbital moments against measurements.", "The remaining notes are on the crystal's structure and ground state.", "Without a U, the gap in r²SCAN+rVV10 of a compound with moments on an open d shell can be several times too narrow.", "r²SCAN+rVV10 can choose the wrong magnetic order, or give one to a crystal that really has none."], "values": {"anisotropy_constant_MJ_per_m3": 0.015, "anisotropy_energy_meV_per_magnetic_atom": 0.022, "easy_axis": "c", "direction_is_clear_of_the_known_error": false, "orbital_moments_μB": {"spins along c": {"Tc": -0.019, "Cl": 0.004}, "spins along a": {"Tc": -0.019, "Cl": 0.004}}}, "structure": {"cell": {"a": 9.712}, "sites": [["K", "8c", 0.25, 0.25, 0.25], ["Tc", "4a", 0, 0, 0], ["Cl", "24e", 0.2426, 0, 0]], "relaxed_in": "r²SCAN+rVV10", "starting_structure": "a calculated one from the Materials Project"}, "ground_state": {"method": "r²SCAN+rVV10", "program": "dft", "energy_above_hull_meV_per_atom": 0, "magnetic_order": "antiferromagnetic"}, "notes_on_the_results": {"notes": ["In the calculated order, spins are opposed in 2/3 of the Tc–Tc pairs at 6.87 Å and in none at 9.71 Å. The real crystal's pattern can be another.", "Spin–orbit coupling is added to the collinear state by second variation. In r²SCAN the spin moments within atomic spheres are Tc ±2.06, Cl ±0.04 μB. Without spin–orbit coupling, and on a rough k-mesh, the gap is about 1.9 eV.", "The easy axis comes out as c. Spins at right angles to it, along a, cost 0.0216 meV per magnetic atom more, so K = 0.0151 MJ/m³, to within about 0.0001 from the k-points and their smearing. K is less than semilocal functionals usually miss by in an insulator, so which direction is easier isn't settled. The order has less symmetry than the crystal, and this is for the domain whose spins are reversed by the shortest step along [011] and kept by that along [110].", "In meV per magnetic atom, the energy along a less that along c is made of +0.0286 from spin–orbit coupling in second variation and −0.0070 from the dipolar fields between the atoms (without a sample's shape). Half the change in each element's spin–orbit energy is K +0.0000, Tc +0.0298, Cl −0.0016. That splits what two elements cause together equally between them, and would add up to the first part if second order were exact.", "Orbital moments are means over a site's atoms, projected on orthogonalised (Löwdin) atomic orbitals, in second variation, and positive where parallel to the atom's spin.", "The dipolar part is summed over the spin density of the run without spin–orbit coupling. It leaves out each atom's field on itself, taking an atom to be all the points that lie nearest to it. With touching spheres as the atoms, it would be −0.0071 meV per magnetic atom, in place of −0.0070.", "In its projected form, r²SCAN sees the spin density only along the direction that is being tested, so a tilt of the spins away from that direction has no exchange field.", "The finest k-mesh has 256 points, with a smearing of 0.05 eV. The directions are compared by their free energies at that smearing. The PAW data and the cutoff, of 528 eV, are the defaults of the DFT code."]}, "run_times": {"this_property": ["r²SCAN single point (18 atoms, 32 k-points, spin-polarised): 18 s on 4 vCPUs (Intel Xeon).", "NumPy and SciPy, dipolar sum over the spin density: 16 s on 4 vCPUs (Intel Xeon).", "r²SCAN single point with force-theorem magnetic anisotropy, continued from the converged state, 2 runs (18 atoms, 32 k-points, spin-polarised): 70 s and 2.4 min (256-point k-mesh for the non-self-consistent bands) on 4 vCPUs (Intel Xeon).", "Together these used 17 vCPU-minutes."]}}